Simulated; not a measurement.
{"formula": "Ca2AgSbS4", "space_group": "Fmm2", "property": "spontaneous polarisation and its reversal", "method": {"name": "r²SCAN, with a search for a non-polar structure from which the Berry phase could be followed, at 0 K", "program": "The DFT code, with our own scripts for that search", "known_error": "In our tests on eight crystals a second program repeated the reference's energy within about 4 meV per atom, but those references all had sound paths to their crystals, and lay less than 200 meV per atom above them."}, "notes": ["The reference was relaxed with its symmetry held, and is given with its own axes, origin and order of sites.", "The search went on to far references, which take a large shear, or a shift of over 1.2 Å for some atom or 0.56 Å as a root mean square.", "Of two far references that were found, DFT was given only the one that a learned potential, PET-OMat, chose after relaxing each itself. No value here is the potential's.", "References were sought only in the crystal's primitive cell. An antipolar order that needs a larger cell wasn't tried, and could lie far lower, even below the crystal.", "The values leave out spin–orbit coupling.", "The remaining notes are on the crystal's structure and ground state.", "r²SCAN puts Cu's and Ag's filled d levels too high, so such a compound's gap is typically 0.6 to 1.1 eV too narrow, and can close."], "values": {"spontaneous_polarisation_μC_per_cm2": null, "switching_barrier_upper_bound_meV_per_atom": null, "polar_well_depth_upper_bound_meV_per_atom": 29.9, "ideal_switching_field_upper_bound_MV_per_cm": null, "reference_energy_above_the_crystal_meV_per_atom": 29.9, "reference_structure": {"space_group": "I4/mmm", "cell": {"a": 5.577, "c": 11.439}, "sites": [["Ag", "2a", 0, 0, 0], ["Ca", "4d", 0, 0.5, 0.25], ["Sb", "2b", 0, 0, 0.5], ["S", "4c", 0, 0.5, 0], ["S", "4e", 0, 0, 0.2612]]}}, "structure": {"cell": {"a": 7.994, "b": 11.362, "c": 8.059}, "sites": [["Ag", "4a", 0, 0, 0], ["Ca", "8b", 0.25, 0.25, 0.2162], ["Sb", "4a", 0, 0, 0.4883], ["S", "8c", 0, 0.2444, 0.4684], ["S", "8d", 0.2283, 0, 0.6943]], "relaxed_in": "r²SCAN", "starting_structure": "a calculated one from the Alexandria database"}, "ground_state": {"method": "r²SCAN", "program": "dft", "energy_above_hull_meV_per_atom": 13, "magnetic_order": "none"}, "notes_on_the_results": {"notes": ["No polarisation or barrier is given. The reference is a non-polar structure halfway to the reversed crystal, but it has no gap, or one under 0.15 eV, in r²SCAN (whose gaps are usually too narrow). Each atom is taken straight to a nearby place of its kind in the reversed copy, so routes on which a group turns far, and most on which layers slide, aren't tried.", "A far one, in space group I-42m, lies 244 meV per atom above the crystal. It gives no polarisation, since it has no gap, or one under 0.15 eV, in r²SCAN (whose gaps are usually too narrow)."]}, "run_times": {"this_property": ["r²SCAN relaxation, 4 runs (8 atoms): from 13 s (4×4×4 k-mesh, 6 steps) to 18 s (200 k-points, 5 steps) on 4 vCPUs (AMD EPYC), summing to 61 s.", "r²SCAN single point, 2 runs (8 atoms): 10 s (192 k-points) and 15 s (600 k-points) on 4 vCPUs (AMD EPYC).", "r²SCAN single point with band energies, 6 runs (8 atoms): from 9 s (245 k-points, bands at 16 k-points) to 21 s (5×5×5 k-mesh, bands at 67 k-points) on 4 vCPUs (AMD EPYC), summing to 86 s.", "r²SCAN single point with band energies, 2 runs (8 atoms): 10 s (245 k-points, bands at 394 k-points) and 13 s (5×5×5 k-mesh, bands at 350 k-points) on 16 vCPUs (AMD EPYC).", "The learned potential PET-OMat, screening of polarisation-switching paths (8 atoms, 2 paths): 12 s on 4 vCPUs (AMD EPYC).", "Together these used 18 vCPU-minutes."]}}